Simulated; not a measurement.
{"material": "amorphous SiO₂/largely crystalline HfO₂ with an oxide layer of 75% Ga and 25% Y", "family": "dipole layers between amorphous silica and largely crystalline hafnia", "design": {"dopant": "Ga", "codopant": "Y", "share": 25}, "added_cations_1e14_per_cm2": {"Ga": 5.44, "Y": 1.81}, "method": "Learned potentials made this structure. NEP89 quenched the two films, and PET-MAD relaxed them, and then, with every mass set to 25 u, melted the middle of the stack at 5000 K, held it at 3200 K for 4.5 ps, cooled it to 1400 K in 9 ps and then to 100 K, and relaxed it. r²SCAN at 500 eV (PAW, Γ point, dipole correction) then relaxed it for up to 12 steps, towards 0.12 eV/Å. Atoms tagged 0 stayed where the potentials put them, and those tagged 2 moved as one body. The undoped stacks' and crystalline oxides' values were calculated beforehand in the DFT code, with the same PAW files. A threshold shift is the vacuum step of a blank, which is the same stack with a layer of HfO₂, less this stack's.", "check_against_measurements": "This method missed its check: for six elements, differences between mean shifts were 0.32 V off, where 0.25 was allowed and predicting no change gives 0.44. That supports a large change's direction, and not its size. The other quantities are unchecked. No measured shift was compared for Ga. Measured with Y alone, in other stacks: −0.14 V for 0.1 nm of its oxide, and −0.22 V for 0.7 nm (Zheng et al., IEEE Transactions on Electron Devices, 2022).", "limits": "There is no silicon channel, gate metal or fixed charge, and the layer was put at the interface by hand. The potentials have no explicit long-range electrostatics. PET-MAD's energies favour large dipoles more than r²SCAN's do, so it probably exaggerates differences between layers. The slab's free faces can set its gap. The melt's height is fixed by an assumed volume for each oxide, which the added thickness mostly repeats.", "note": "This is one small glass. Its step scatters from glass to glass by 0.6 to 1.2 V, depending on the layer, so only the mean of many is a prediction. A state's shares are as the DFT code divides it among the atoms, and another division would give other shares.", "zero_of_the_shifts": "The blank only adds HfO₂ to HfO₂, which should shift nothing, yet its vacuum step lies 0.26 ± 0.05 V from that of the stack with no layer, for an unknown cause. So the zero of these shifts is unsure by about that much, and those from the blank were mostly more negative than the measured ones. This layer's mean shift is negative from the blank and positive from the stack with no layer, so the calculation doesn't show which way it moves a threshold.", "threshold_shift_of_all_cells_V": {"mean": -0.03, "standard_error": 0.063, "cells": 128, "mean_from_the_stack_with_no_layer": 0.234}, "r2SCAN": {"vacuum_step_hafnia_less_silica_eV": -1.63, "slab_gap_eV": 4.097, "highest_filled_state_shares": {"O": 0.95, "Si": 0.0, "Hf": 0.05, "Ga": 0.0, "Y": 0.0}, "lowest_empty_state_shares": {"O": 0.48, "Si": 0.04, "Hf": 0.35, "Ga": 0.11, "Y": 0.01}, "threshold_shift_V": -0.276, "largest_force_left_eV_per_angstrom": 0.077, "dopants": {"Ga": {"effective_coordination_number": 3.71, "oxygen_bond_angstrom": 1.849, "share_of_its_oxygens_on_Si": 0.85, "share_of_its_oxygens_on_Hf": 0.1}, "Y": {"effective_coordination_number": 5.02, "oxygen_bond_angstrom": 2.239, "share_of_its_oxygens_on_Si": 0.73, "share_of_its_oxygens_on_Hf": 0.18}}, "Si_O_Si_bridges": 35, "oxygens_on_one_Si": 26, "O_O_bonds": 0}, "structure_from_the_learned_potentials": {"cell_angstrom": [10.5, 10.5, 29.0], "elements": "O O O O O Si O Si O O O O Si O Si O Si O Si O O O O Si O Si Si Si O Si O O O Si O Si Si O Si Si O O Si O O Si O Si O O O O O O O Si Si O O O O Si O O O O O O Si O O Si O Hf O O O O Hf Hf O O Hf O O Hf O O Hf O Hf O O O O O Hf O Hf O O O O O O O Hf O O O Hf Hf Hf O O Hf O Hf Hf O O O Hf Hf Hf O O O O O O Hf Hf Hf O O Hf O O O O O O Hf Ga O O Ga O O O Ga O Y O Ga Y O Ga O O Ga O O", "tags": "00010111010101100110000000010110111000000010110111001100010111111011110112222121121122112121222212112222122121122112121222111122211211121111121211111111111111111111", "positions_angstrom": [[1.98, 3.914, 8.033], [7.871, 2.614, 8.151], [5.545, 5.747, 6.655], [5.309, 7.742, 10.513], [4.013, 0.08, 6.075], [1.477, 2.637, 15.25], [7.267, 6.076, 11.389], [1.26, 6.446, 11.101], [9.98, 6.447, 5.273], [0.518, 6.212, 14.24], [4.756, 4.007, 8.423], [5.798, 1.948, 10.479], [0.583, 4.335, 8.763], [6.728, 9.9, 10.176], [6.674, 10.088, 16.081], [0.914, 9.46, 9.013], [7.845, 2.907, 6.536], [4.369, 0.748, 13.46], [3.227, 0.961, 12.288], [8.814, 4.104, 6.015], [8.344, 1.584, 5.701], [6.611, 7.559, 8.332], [1.002, 4.284, 5.62], [5.262, 9.753, 6.691], [1.362, 9.98, 6.499], [8.335, 0.04, 6.223], [10.143, 5.045, 6.114], [1.681, 5.127, 13.702], [5.351, 8.254, 6.068], [10.151, 7.459, 13.435], [3.004, 2.071, 15.236], [2.798, 0.661, 8.327], [10.482, 7.162, 11.861], [6.995, 0.855, 10.915], [5.187, 0.532, 16.058], [9.176, 7.733, 5.912], [5.084, 4.227, 6.853], [10.095, 8.07, 7.208], [2.203, 3.553, 6.445], [0.196, 9.522, 7.564], [6.27, 3.27, 6.285], [4.989, 9.603, 8.278], [4.491, 1.51, 14.893], [9.394, 0.018, 7.478], [8.443, 1.393, 10.355], [7.994, 4.668, 11.715], [2.123, 1.965, 6.14], [5.696, 6.528, 11.578], [5.594, 7.08, 13.092], [6.853, 3.649, 12.498], [6.756, 10.362, 6.562], [8.835, 9.25, 5.294], [4.805, 5.179, 11.303], [0.683, 8.981, 17.678], [10.26, 2.956, 8.936], [2.582, 0.539, 6.727], [6.294, 7.138, 6.785], [3.34, 0.038, 10.933], [7.734, 7.048, 6.104], [6.411, 8.709, 15.38], [8.314, 4.031, 10.272], [2.086, 8.639, 16.943], [8.645, 7.138, 13.994], [2.258, 7.594, 10.575], [1.805, 0.68, 12.97], [10.331, 5.324, 7.716], [6.826, 5.032, 18.425], [0.841, 5.28, 10.038], [8.74, 2.708, 9.473], [5.611, 2.702, 14.784], [3.7, 4.014, 6.037], [5.942, 8.696, 9.352], [6.833, 2.599, 17.742], [1.774, 7.351, 22.199], [5.272, 0.668, 23.727], [0.024, 0.981, 21.9], [5.271, 3.475, 23.664], [3.53, 2.505, 11.678], [8.775, 2.101, 22.194], [3.405, 3.266, 19.398], [9.149, 9.871, 19.383], [1.772, 0.668, 23.722], [0.26, 4.231, 18.426], [4.528, 4.879, 19.821], [5.276, 8.728, 23.673], [5.275, 7.352, 22.203], [9.05, 4.468, 19.554], [0.058, 6.4, 18.686], [3.525, 10.017, 23.298], [8.713, 7.477, 20.095], [0.026, 10.019, 23.296], [1.05, 3.624, 14.004], [3.524, 0.982, 21.906], [8.775, 5.916, 23.724], [5.27, 5.914, 23.726], [7.028, 8.76, 21.721], [5.373, 1.171, 18.268], [0.024, 6.234, 21.904], [0.177, 8.301, 19.507], [2.085, 7.037, 16.621], [1.773, 5.915, 23.72], [3.524, 6.235, 21.904], [1.77, 3.475, 23.659], [7.024, 6.236, 21.911], [3.004, 5.133, 14.617], [3.518, 3.505, 21.709], [0.022, 4.764, 23.289], [1.375, 10.22, 19.917], [0.024, 8.755, 21.718], [1.34, 2.642, 19.664], [10.33, 1.023, 19.429], [3.52, 4.765, 23.29], [5.273, 2.101, 22.197], [5.413, 2.4, 19.98], [9.211, 4.663, 12.701], [7.025, 10.018, 23.302], [2.11, 7.576, 20.051], [1.773, 2.1, 22.191], [7.307, 3.412, 19.612], [1.777, 8.726, 23.668], [8.773, 3.477, 23.663], [0.019, 3.506, 21.706], [2.799, 5.261, 16.568], [3.854, 6.538, 19.192], [8.528, 6.192, 18.404], [4.555, 5.877, 17.252], [7.022, 3.509, 21.711], [7.024, 0.986, 21.913], [8.776, 8.727, 23.676], [2.265, 4.908, 18.616], [4.277, 3.261, 17.479], [7.022, 4.766, 23.295], [5.948, 4.318, 16.799], [3.344, 9.745, 19.79], [8.666, 1.97, 20.122], [8.779, 0.669, 23.724], [7.152, 8.95, 19.436], [1.356, 3.641, 16.551], [5.286, 7.613, 20.016], [3.354, 8.768, 18.034], [9.919, 2.046, 17.731], [3.533, 8.759, 21.717], [9.429, 4.928, 16.993], [8.775, 7.354, 22.204], [6.763, 7.197, 14.459], [6.879, 5.546, 15.432], [2.027, 5.53, 12.214], [9.163, 1.644, 16.101], [5.405, 10.2, 19.709], [6.806, 10.221, 17.707], [8.456, 2.893, 14.932], [1.192, 10.232, 14.407], [2.321, 9.578, 15.662], [3.855, 2.239, 9.313], [7.417, 7.738, 17.932], [5.201, 3.458, 11.646], [9.054, 5.002, 14.826], [7.097, 0.855, 12.538], [7.201, 2.203, 13.771], [3.445, 1.118, 18.857], [0.433, 1.351, 15.276], [2.283, 9.327, 10.086], [7.901, 0.452, 15.464], [0.09, 8.923, 13.865]]}, "structure_after_r2SCAN": {"cell_angstrom": [10.5, 10.5, 29.0], "elements": "O O O O O Si O Si O O O O Si O Si O Si O Si O O O O Si O Si Si Si O Si O O O Si O Si Si O Si Si O O Si O O Si O Si O O O O O O O Si Si O O O O Si O O O O O O Si O O Si O Hf O O O O Hf Hf O O Hf O O Hf O O Hf O Hf O O O O O Hf O Hf O O O O O O O Hf O O O Hf Hf Hf O O Hf O Hf Hf O O O Hf Hf Hf O O O O O O Hf Hf Hf O O Hf O O O O O O Hf Ga O O Ga O O O Ga O Y O Ga Y O Ga O O Ga O O", "tags": "00010111010101100110000000010110111000000010110111001100010111111011110112222121121122112121222212112222122121122112121222111122211211121111121211111111111111111111", "positions_angstrom": [[1.98, 3.914, 8.033], [7.871, 2.614, 8.151], [5.545, 5.747, 6.655], [5.336, 7.784, 10.511], [4.013, 0.08, 6.075], [1.581, 2.65, 15.095], [7.323, 6.133, 11.333], [1.369, 6.511, 10.984], [9.98, 6.447, 5.273], [0.651, 6.235, 14.109], [4.756, 4.007, 8.423], [5.872, 1.958, 10.434], [0.583, 4.335, 8.763], [6.792, 9.911, 10.119], [6.789, 10.106, 15.906], [0.914, 9.46, 9.013], [7.845, 2.907, 6.536], [4.472, 0.742, 13.335], [3.325, 0.979, 12.184], [8.814, 4.104, 6.015], [8.344, 1.584, 5.701], [6.611, 7.559, 8.332], [1.002, 4.284, 5.62], [5.262, 9.753, 6.691], [1.362, 9.98, 6.499], [8.335, 0.04, 6.223], [10.143, 5.045, 6.114], [1.799, 5.146, 13.555], [5.351, 8.254, 6.068], [10.273, 7.498, 13.335], [3.106, 2.081, 15.08], [2.798, 0.661, 8.327], [10.624, 7.251, 11.764], [7.054, 0.854, 10.872], [5.298, 0.538, 15.896], [9.176, 7.733, 5.912], [5.084, 4.227, 6.853], [10.095, 8.07, 7.208], [2.203, 3.553, 6.445], [0.196, 9.522, 7.564], [6.27, 3.27, 6.285], [4.989, 9.603, 8.278], [4.593, 1.525, 14.75], [9.394, 0.018, 7.478], [8.505, 1.412, 10.351], [8.054, 4.722, 11.625], [2.123, 1.965, 6.14], [5.742, 6.548, 11.535], [5.642, 7.074, 13.052], [6.946, 3.686, 12.428], [6.756, 10.362, 6.562], [8.835, 9.25, 5.294], [4.881, 5.194, 11.232], [0.831, 8.949, 17.442], [10.26, 2.956, 8.936], [2.582, 0.539, 6.727], [6.294, 7.138, 6.785], [3.455, 0.073, 10.826], [7.734, 7.048, 6.104], [6.53, 8.724, 15.227], [8.292, 4.077, 10.177], [2.251, 8.619, 16.73], [8.77, 7.144, 13.875], [2.37, 7.627, 10.401], [1.893, 0.703, 12.832], [10.331, 5.324, 7.716], [6.965, 5.047, 18.217], [0.862, 5.304, 10.006], [8.748, 2.723, 9.458], [5.709, 2.723, 14.657], [3.7, 4.014, 6.037], [5.97, 8.711, 9.34], [6.943, 2.611, 17.546], [1.889, 7.404, 21.982], [5.387, 0.721, 23.51], [0.139, 1.034, 21.683], [5.386, 3.528, 23.448], [3.621, 2.533, 11.611], [8.89, 2.154, 21.977], [3.536, 3.303, 19.21], [9.282, 9.899, 19.153], [1.887, 0.721, 23.505], [0.39, 4.292, 18.273], [4.671, 4.916, 19.611], [5.39, 8.781, 23.456], [5.39, 7.405, 21.986], [9.162, 4.509, 19.379], [0.189, 6.412, 18.52], [3.64, 10.069, 23.081], [8.826, 7.516, 19.881], [0.141, 10.071, 23.079], [1.138, 3.647, 13.856], [3.638, 1.035, 21.69], [8.889, 5.968, 23.507], [5.384, 5.967, 23.509], [7.143, 8.813, 21.504], [5.493, 1.184, 18.084], [0.139, 6.287, 21.687], [0.308, 8.338, 19.279], [2.283, 7.01, 16.454], [1.887, 5.967, 23.503], [3.638, 6.288, 21.687], [1.885, 3.528, 23.442], [7.138, 6.289, 21.694], [3.132, 5.089, 14.451], [3.632, 3.557, 21.492], [0.136, 4.817, 23.072], [1.488, 10.235, 19.675], [0.138, 8.808, 21.501], [1.479, 2.664, 19.504], [10.442, 1.056, 19.241], [3.635, 4.818, 23.073], [5.388, 2.153, 21.98], [5.529, 2.433, 19.776], [9.323, 4.708, 12.539], [7.14, 10.071, 23.085], [2.235, 7.623, 19.835], [1.888, 2.153, 21.974], [7.422, 3.447, 19.404], [1.892, 8.779, 23.451], [8.887, 3.529, 23.446], [0.134, 3.559, 21.489], [2.973, 5.214, 16.399], [3.986, 6.571, 18.963], [8.642, 6.215, 18.211], [4.718, 5.895, 17.049], [7.137, 3.562, 21.494], [7.139, 1.038, 21.696], [8.89, 8.78, 23.459], [2.4, 4.94, 18.442], [4.37, 3.325, 17.262], [7.137, 4.818, 23.078], [6.083, 4.323, 16.595], [3.458, 9.774, 19.577], [8.773, 2.005, 19.915], [8.894, 0.722, 23.507], [7.271, 8.972, 19.222], [1.473, 3.643, 16.399], [5.399, 7.65, 19.807], [3.504, 8.786, 17.83], [10.031, 2.061, 17.552], [3.647, 8.811, 21.5], [9.573, 4.955, 16.827], [8.89, 7.407, 21.987], [6.898, 7.201, 14.333], [7.044, 5.542, 15.266], [2.157, 5.595, 12.084], [9.275, 1.646, 15.937], [5.526, 10.229, 19.52], [6.94, 10.246, 17.526], [8.586, 2.912, 14.786], [1.309, 10.251, 14.272], [2.496, 9.563, 15.453], [3.903, 2.231, 9.299], [7.513, 7.748, 17.73], [5.301, 3.486, 11.566], [9.208, 5.006, 14.668], [7.154, 0.843, 12.489], [7.309, 2.219, 13.667], [3.568, 1.146, 18.641], [0.55, 1.358, 15.133], [2.406, 9.381, 9.924], [7.999, 0.483, 15.28], [0.16, 8.959, 13.817]]}, "run_times": ["melt and quench of 2 cells with the learned potential PET-MAD, 64 runs (164 atoms): 2,656 to 9,174 s each on 4 vCPUs (AMD EPYC, Intel Xeon).", "r²SCAN relaxation, 128 runs (164 atoms): 116 to 869 s each on 16 vCPUs (AMD EPYC, Intel Xeon).", "HSE06 single point, 4 runs (164 atoms): 796 to 1,583 s each on 16 vCPUs (Intel Xeon)."]}